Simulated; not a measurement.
{"series": "Defects between the atoms in ZnSe, at a charge of +1, as scatterers of heat", "what_changes": "the guest", "about": "These values are gathered from the members' own records, and the series may have further members that aren't given here. A pair of members is compared in the methods that have both. The methods disagree on it if two put it in opposite orders, each by more than any stated margin, and it's otherwise too close to tell if one is within that margin. Signs are counted likewise. A percentage is null where the mean size is within the margin. Agreement between methods doesn't show that they're right.", "quantities": [{"quantity": "the thermal resistivity that 1e20 defects per cm³ add at 300 K, in m K/kW", "methods_and_checks": ["Each value is from VASP's force constants in that method, our T-matrix for one defect, and phono3py's Boltzmann equation, with our own sum over the three lowest branches. HSE06 and PBEsol take part of their force constants from r²SCAN, so the three aren't independent. Scattering by free carriers is left out, and for dopants that give them the measured added resistivity is typically four times r²SCAN's. For other impurities r²SCAN's is typically off by a factor of 1.6, either way. Both missed our pass mark of 1.5. Defects nearly always lower the conductivity, so the tally of signs says little here."], "members": [{"member": "H", "note": "It's rough in every method, for a reason that its own record gives.", "r²SCAN": 34.7, "HSE06": 42.2, "PBEsol": 41.0}, {"member": "Fe", "r²SCAN": 18.6, "HSE06": 14.8, "PBEsol": 24.5}], "agreement": {"all methods": {"on_each_member's_sign": {"agree": 2, "disagree": 0}, "on_each_pair's_order": {"agree": 1, "disagree": 0}}, "HSE06 against r²SCAN": {"on_each_member's_sign": {"agree": 2, "disagree": 0}, "on_each_pair's_order": {"agree": 1, "disagree": 0}, "mean_difference": 1.85, "mean_absolute_difference_as_percent_of_the_mean_size": 21.2, "mean_absolute_difference_in_changes_between_members_as_percent_of_their_mean_size": 70.2}, "PBEsol against r²SCAN": {"on_each_member's_sign": {"agree": 2, "disagree": 0}, "on_each_pair's_order": {"agree": 1, "disagree": 0}, "mean_difference": 6.1, "mean_absolute_difference_as_percent_of_the_mean_size": 22.9, "mean_absolute_difference_in_changes_between_members_as_percent_of_their_mean_size": 2.5}}}, {"quantity": "the fall in the conductivity, as a mean over directions, at 300 K with 1e20 defects per cm³, in per cent", "methods_and_checks": ["Each value is from VASP's force constants in that method, our T-matrix for one defect, and phono3py's Boltzmann equation, with our own sum over the three lowest branches. HSE06 and PBEsol take part of their force constants from r²SCAN, so the three aren't independent. Scattering by free carriers is left out, and for dopants that give them the measured added resistivity is typically four times r²SCAN's. For other impurities r²SCAN's is typically off by a factor of 1.6, either way. Both missed our pass mark of 1.5. Defects nearly always lower the conductivity, so the tally of signs says little here."], "members": [{"member": "H", "note": "It's rough in every method, for a reason that its own record gives.", "r²SCAN": 39.3, "HSE06": 43.0, "PBEsol": 43.3}, {"member": "Fe", "r²SCAN": 25.8, "HSE06": 20.9, "PBEsol": 31.4}], "agreement": {"margin": 1.0, "all methods": {"on_each_member's_sign": {"agree": 2, "disagree": 0}, "on_each_pair's_order": {"agree": 1, "disagree": 0}}, "HSE06 against r²SCAN": {"on_each_member's_sign": {"agree": 2, "disagree": 0}, "on_each_pair's_order": {"agree": 1, "disagree": 0}, "mean_difference": -0.6, "mean_absolute_difference_as_percent_of_the_mean_size": 13.2, "mean_absolute_difference_in_changes_between_members_as_percent_of_their_mean_size": 63.7}, "PBEsol against r²SCAN": {"on_each_member's_sign": {"agree": 2, "disagree": 0}, "on_each_pair's_order": {"agree": 1, "disagree": 0}, "mean_difference": 4.8, "mean_absolute_difference_as_percent_of_the_mean_size": 14.7, "mean_absolute_difference_in_changes_between_members_as_percent_of_their_mean_size": 11.9}}}]}